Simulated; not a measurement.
{"formula": "CaTe2F10", "space_group": "C2/c", "property": "one free layer's structure and bands, and the energy to peel it off the crystal", "method": {"name": "r²SCAN+rVV10, with HSE06 for the gap that is marked so", "program": "dft", "known_error": "In our tests its exfoliation energies lay within the wide scatter of measurements for three crystals and 35% under the one measurement for a fourth, the gaps of 11 monolayers were on average a fifth narrower than tunnelling spectra give on a substrate (which itself narrows them), and the ionisation energies of three dichalcogenides were within 0.15 eV of the usual values on a substrate, so that with the narrow gaps their affinities came out 0.4 to 0.6 eV too large, while wide-gap BN's ionisation energy was 1.5 eV too small. Those tests were all without HSE06."}, "notes": ["X lies along the layer's a, and Y along its b.", "The layer's other figures leave out spin–orbit coupling.", "The shortest contact between the crystal's layers is F–F.", "The layer was relaxed with about 14 Å of vacuum between its images, keeping its symmetry, and wasn't tested for distortions or unstable vibrations. Its cell is converged to about 0.3% by its stress, with any steps made between relaxations in fixed cells.", "The space group and the ground state are the bulk crystal's, as are the sizes of the errors in the later notes, though their warnings about the method hold for the layer too.", "The remaining notes are on the crystal's structure and ground state.", "The gap of a halide in r²SCAN+rVV10 is typically 25 to 35% too narrow, by our tests."], "caution": "Some of these results are doubtful; see the notes after them.", "structure": {"free_layer": {"layer_group_in_its_standard_setting": "p2/b11", "cell": {"a": 4.132, "b": 10.329, "gamma": 90.0}, "columns": ["element", "x", "y", "height_Å"], "atoms": [["Ca", 0.2157, 0.25, 0.0], ["Ca", 0.7843, 0.75, 0.0], ["Te", 0.4026, 0.9414, -2.639], ["Te", 0.5974, 0.4414, -2.639], ["Te", 0.4026, 0.5586, 2.639], ["Te", 0.5974, 0.0586, 2.639], ["F", 0.3129, 0.5601, -3.5], ["F", 0.6871, 0.0601, -3.5], ["F", 0.3063, 0.3086, -3.262], ["F", 0.6937, 0.8086, -3.262], ["F", 0.2617, 0.0914, -1.501], ["F", 0.7383, 0.5914, -1.501], ["F", 0.2719, 0.4481, -1.272], ["F", 0.7281, 0.9481, -1.272], ["F", 0.269, 0.8054, -1.157], ["F", 0.731, 0.3054, -1.157], ["F", 0.269, 0.6946, 1.157], ["F", 0.731, 0.1946, 1.157], ["F", 0.2719, 0.0519, 1.272], ["F", 0.7281, 0.5519, 1.272], ["F", 0.2617, 0.4086, 1.501], ["F", 0.7383, 0.9086, 1.501], ["F", 0.3063, 0.1914, 3.262], ["F", 0.6937, 0.6914, 3.262], ["F", 0.3129, 0.9399, 3.5], ["F", 0.6871, 0.4399, 3.5]], "relaxed_in": "r²SCAN+rVV10"}, "bulk_crystal": {"cell": {"a": 17.511, "b": 4.269, "c": 10.123, "beta": 111.02}, "sites": [["Ca", "4e", 0, 0.1287, 0.25], ["Te", "8f", 0.1538, 0.4985, 0.549], ["F", "8f", 0.0612, 0.227, 0.511], ["F", "8f", 0.0658, 0.3386, 0.8614], ["F", "8f", 0.0939, 0.3029, 0.1593], ["F", "8f", 0.1733, 0.167, 0.429], ["F", "8f", 0.1978, 0.2177, 0.706]], "relaxed_in": "r²SCAN+rVV10", "starting_structure": "a calculated one from the Open Quantum Materials Database"}}, "values": {"exfoliation_energy_meV_per_Å2": 19.4, "exfoliation_energy_meV_per_atom": 32, "exfoliation_energy_without_relaxing_the_layer_meV_per_Å2": 28.0, "layer_band_gap_eV": 5.6, "layer_gap_is_direct": false, "layer_least_direct_gap_eV": 6.05, "layer_valence_top_at": "X", "layer_conduction_bottom_at": "Γ", "layer_band_gap_hse06_eV": 6.56, "layer_band_gap_with_spin_orbit_eV": 5.51, "layer_ionisation_energy_eV": 8.33, "layer_electron_affinity_eV": 2.74, "layer_magnetic_order": "none", "layer_thickness_between_outermost_nuclei_Å": 7.0, "layer_strain_when_freed_percent": {"least": -3.2, "greatest": 2.0}, "layer_spacing_in_the_crystal_Å": 8.17, "shortest_contact_between_layers_Å": 2.65}, "ground_state": {"method": "r²SCAN+rVV10", "program": "dft", "energy_above_hull_meV_per_atom": 9, "magnetic_order": "none"}, "notes_on_the_results": {"notes": ["The layer changes its shape when it's freed, with atoms moving by up to 0.7 Å.", "Where the edges lie is less sure than the gap, since other valleys may come close.", "In HSE06, by the DFT code, at the same positions and without spin–orbit coupling, the layer's gap is 6.56 eV, indirect by 0.46 eV. The crystal's gap in HSE06 is 6.78 eV.", "In the DFT code's r²SCAN+rVV10, the layer's gap is 5.51 eV with spin–orbit coupling and 5.60 eV without.", "The remaining notes are on the crystal's structure and ground state.", "The crystal's relaxation moved far from the starting structure."]}, "run_times": {"this_property": ["r²SCAN+rVV10 single point, 14 runs (26 atoms): from 9 s to 16 s (both of those: 72 k-points) on 16 vCPUs (AMD EPYC), summing to 2.9 min.", "r²SCAN+rVV10 single point (26 atoms, 8 k-points, cell with vacuum): 22 s on 4 vCPUs (AMD EPYC).", "r²SCAN+rVV10 relaxation in a fixed cell, 6 runs (26 atoms, 18 k-points, cell with vacuum): from 20 s (8 steps) to 33 s (10 steps) on 16 vCPUs (AMD EPYC), summing to 2.4 min.", "r²SCAN+rVV10 single point with band energies, 4 runs (26 atoms, cell with vacuum): from 19 s (18 k-points, bands at 22 k-points) to 28 s (18 k-points, bands at 40 k-points) on 16 vCPUs (AMD EPYC), summing to 91 s.", "HSE06 single point with band energies (26 atoms, 10 k-points, bands at 3 k-points, cell with vacuum): 43 s on 32 vCPUs (AMD EPYC).", "HSE06 single point with band energies (26 atoms, 20 k-points, bands at 3 k-points): 26 s on 16 vCPUs (AMD EPYC).", "r²SCAN+rVV10+SOC single point with band energies (26 atoms, 8 k-points, bands at 12 k-points, cell with vacuum): 33 s on 16 vCPUs (AMD EPYC).", "Together these used 2.5 vCPU-hours."]}}